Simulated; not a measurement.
{"formula": "CaZr0.25Rh0.75O3", "space_group": "Pnma", "property": "random alloy", "of": {"alloy": "CaZr1-xRhxO3", "x": 0.75}, "method": {"name": "r²SCAN on a special quasirandom cell of 80 atoms, at 0 K and without the entropy of mixing", "program": "The DFT code, and icet 4.0 for the arrangement", "known_error": "We have no test on such alloys, and in our tests on eight alloys of two metals, the mixing energy missed the measured or fitted one by 17 meV per atom on average, and by 48 in Cu–Au."}, "notes": ["In our tests two codes' mixing energies differed by up to 1.3 meV per atom, which here would be 0.03 eV in the interaction parameter.", "In our tests on metals, r²SCAN made strong magnets' moments 14% too large on average, and gave moments to many that have no magnetic order, which can also shift a mixing energy.", "Without a U, r²SCAN's gap in a compound with moments on an open d shell can be several times too narrow, or missing.", "Spin–orbit coupling is left out, though it is strong on Rh, and can change or remove the moments, and with them the order and any gap.", "The cell holds only 4 Zr atoms, so it is a rough stand-in for a random alloy.", "The distances are means over each shared site's 6 nearest atoms.", "The formation energy is relative to fcc Ca, fcc Rh, ω-Zr (lower in r²SCAN than its usual form) and O₂ molecules."], "values": {"mixing_energy_meV_per_atom": 13.1, "interaction_parameter_eV_per_shared_site": 0.351, "formation_energy_eV_per_atom": -2.306, "net_spin_moment_μB_per_atom": 0.15, "mean_sizes_of_spin_moments_in_atomic_spheres_μB": {"Rh": 0.5, "O": 0.09}, "density_g_per_cm3": 5.35, "volume_Å3_per_atom": 11.67, "volume_above_vegards_law_percent": 0.1, "mean_nearest_neighbour_distances_Å": {"Zr–O": 2.07, "Rh–O": 2.01}}, "structure": {"cell": {"a": 5.611, "b": 7.718, "c": 5.388}, "sites": [["Ca", "4c", 0.0591, 0.25, 0.4848], [{"Zr": 0.25, "Rh": 0.75}, "4a", 0, 0, 0], ["O", "4c", 0.4658, 0.25, 0.6003], ["O", "8d", 0.1996, 0.5511, 0.6961]], "relaxed_in": "r²SCAN", "starting_structure": "one between the relaxed CaZrO3 and CaRhO3, both begun in the structure of CaZrO3, which is a measured one from the Crystallography Open Database"}, "ground_state": {"method": "r²SCAN", "program": "dft", "energy_above_hull_meV_per_atom": 32}, "notes_on_the_results": {"notes": ["The cell has no gap in r²SCAN, so HSE06 wasn't run.", "Among measured and predicted phases the hull is of CaRhO3 (Cmcm) and CaZrO3 (Pnma), and lies 19 meV per atom below the end members in this structure, from which the mixing energy is taken.", "The mixing energy takes the end members on the cell's own k-points, and would be 13.1 meV per atom with them on their usual meshes. In our tests on small cells of metals, the k-points left errors of up to 4 meV per atom in the mixing energy.", "The cell's spins were started in the ferromagnetic order that was found for CaRhO3. No other start was tried, so a lower state may exist, and a real alloy's spins may be disordered. The mixing energy is taken from each end member's own lowest state, which for CaZrO3 has no moments.", "The structure is the supercell's average, in CaZrO3's symmetry, and the atoms lie up to 0.12 Å from its sites. A learned potential took the relaxation's first steps, and DFT finished it."]}, "run_times": {"this_property": ["r²SCAN single point, 2 runs (20 atoms): 8 s (36 k-points, spin-polarised) and 18 s (150 k-points) on 4 vCPUs.", "r²SCAN relaxation (20 atoms, 36 k-points, 4 steps): 6 s on 16 vCPUs (AMD EPYC).", "r²SCAN single point with band energies, 2 runs (20 atoms, 36 k-points): 19 s (bands at 15 k-points) and 78 s (bands at 72 k-points) on 4 vCPUs.", "The learned potential PET-MAD, first guess at the structure, which DFT may not use (20 atoms): 14 s on 4 vCPUs (AMD EPYC).", "r²SCAN single point, 7 runs (20 atoms): from 18 s (90 k-points, light settings) to 40 s (96 k-points, spin-polarised, light settings) on 4 vCPUs (Intel Xeon), summing to 3.6 min.", "r²SCAN single point, 23 runs: from 11 s (20 atoms, 90 k-points, spin-polarised, light settings) to 16 min (80 atoms, 120 k-points, spin-polarised) on 16 vCPUs, summing to 30 min.", "r²SCAN relaxation, 5 runs (spin-polarised): from 33 s (20 atoms, 180 k-points, 6 steps) to 16 min (80 atoms, 60 k-points, 5 steps) on 16 vCPUs (Intel Xeon), summing to 21 min.", "r²SCAN single point with band energies, 2 runs (20 atoms, 448 k-points, spin-polarised): 35 s (bands at 37 k-points) and 56 s (bands at 205 k-points) on 16 vCPUs (Intel Xeon).", "The learned potential PET-OMat, relaxations of the shaken end members, with the choice of their supercell (80 atoms): 37 s on 4 vCPUs (AMD EPYC).", "icet and the learned potential PET-OMat, search for a special quasirandom structure, and its relaxation to start DFT from (80 atoms): 49 s on 4 vCPUs (AMD EPYC).", "Together these used 14 vCPU-hours.", "Its runs, timed or not, include those on its pure end members."]}}